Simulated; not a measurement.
{"formula": "BaAg3Sb2", "space_group": "C2/m", "property": "orbital make-up of the electronic states", "method": {"name": "r²SCAN+rVV10, with Löwdin's projections of the states", "program": "our DFT code", "known_error": "In our tests on 61 crystals, our DFT code and VASP agreed within 0.05 eV on a centre and 1 point on a share nine times in ten, but another choice of orbitals often changes a share by 10 to 60% of itself, and typically moves a centre by 0.1 eV, or by 0.3 for an early metal's d and 0.7 for a metal's p."}, "notes": ["Our DFT code projects the states on free atoms' orbitals, made orthogonal by Löwdin's method, and our own script averages over energy, so counts and shares are approximate.", "A shell's centre is the mean energy of the middle 80% of its filled states, over all its element's atoms, and its marks are the means around their 10% and 90% points. Its count includes its share of the bonds, so a formally empty shell has one too.", "Energies are from the Fermi level, and states are counted down to −12 eV, or −17 for Ba 5p, Sb 5s and Sb 5p. A shell may have gaps between its marks, so its centre is a mean and needn't be a level. Weight in a distant band can pull a mark far out, and the centre too.", "Densities of states are of both spins, and are converged to about 5%, except beside narrow peaks and in dips. Those at the Fermi level are averaged over about 0.1 eV, so beside a steep edge they take in its tail.", "The rest of the states lies in shells that aren't named, such as most elements' outer s, or in no orbital, as between the atoms. Most metals' empty p shells aren't projected on, so their neighbours' counts and shares take in part of that weight.", "The empty d shell of Ba is projected on for the shares, and not for the counts.", "The d shell of Ba is wide enough to take in part of the neighbours' states, so its weight at the Fermi level can be too high.", "These states are calculated without spin–orbit coupling, which would split Ba 5p and Sb 5p."], "structure": {"cell": {"a": 17.511, "b": 4.648, "c": 8.31, "beta": 114.95}, "sites": [["Ba", "4i", 0.1457, 0, 0.0712], ["Ag", "4i", 0.0411, 0, 0.3873], ["Ag", "4i", 0.3057, 0, 0.538], ["Ag", "4i", 0.4101, 0, 0.3499], ["Sb", "4i", 0.1935, 0, 0.698], ["Sb", "4i", 0.4768, 0, 0.808]], "relaxed_in": "r²SCAN+rVV10", "starting_structure": "a calculated one from the Alexandria database"}, "values": {"filled_shells": {"Ba 5p": {"electrons_per_atom": 6.0, "centre_eV": -13.93, "lower_mark_eV": -14.1, "upper_mark_eV": -13.5}, "Ag 4d": {"electrons_per_atom": 9.9, "centre_eV": -4.97, "lower_mark_eV": -5.9, "upper_mark_eV": -3.8}, "Sb 5s": {"electrons_per_atom": 1.7, "centre_eV": -9.56, "lower_mark_eV": -10.8, "upper_mark_eV": -4.4}, "Sb 5p": {"electrons_per_atom": 4.2, "centre_eV": -2.79, "lower_mark_eV": -5.9, "upper_mark_eV": -0.8}}, "states_at_the_fermi_level_per_eV_per_atom": 0.22, "mean_states_per_eV_per_atom_in_ranges_from_the_fermi_level": {"−1.5 to 0 eV": 0.4, "−0.3 to 0 eV": 0.21, "0 to 0.3 eV": 0.22, "0 to 1.5 eV": 0.24}, "shares_at_the_fermi_level_percent": {"Sb 5p": 57, "Ba 5d": 14, "Ag 4d": 11, "Sb 5s": 4, "the rest": 14}, "states_at_the_fermi_level_per_eV_per_atom_of_its_element": {"Ba 5d": 0.19, "Ag 4d": 0.048, "Sb 5s": 0.025, "Sb 5p": 0.37}}, "ground_state": {"method": "r²SCAN+rVV10", "program": "our DFT code", "energy_above_hull_meV_per_atom": 28, "magnetic_order": "none"}, "notes_on_the_results": {"notes": ["Within 1.5 eV of the Fermi level the density of states, per eV and atom and averaged over about 0.1 eV, is highest (0.67) at −1.10 eV. Within 1.5 eV of the Fermi level it is lowest (0.080) at +0.95 eV."]}, "run_times": {"this_property": ["Our DFT code, r²SCAN+rVV10 single point with density of states, 2 runs (12 atoms, 320 k-points, 2,025-point k-mesh for the density of states): 1.7 to 2.2 min each on 16 vCPUs (AMD EPYC).", "Of these, the runs added for the analysis of the shells (methods run: r²SCAN+rVV10) used 27 vCPU-minutes.", "Of these, the runs added for the analysis of the Fermi level (methods run: r²SCAN+rVV10) used 36 vCPU-minutes.", "A calculation may also rest on runs that weren't added for it."]}}